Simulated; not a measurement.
{"formula": "Cs2ZnGe3S8", "space_group": "P2_1/c", "property": "relaxed structure and ground state", "method": {"name": "MS2", "program": "VASP 6.6.1", "in_general": "The crystal is relaxed with density functional theory in VASP, a plane-wave PAW code, using MS2, a meta-GGA functional, with spin. DFT starts from a learned potential's guess (PET-MAD or PET-OMat) where that lies near the starting structure, and from the starting structure too where the guess goes far. A few collinear magnetic orders are tried wherever a moment survives, and the relaxation keeps the starting symmetry unless such an order lowers it. All this is at 0 K, for perfectly ordered crystals, without zero-point energy, spin–orbit coupling, a Hubbard U or long-range dispersion forces. VASP gives the energies, forces and stresses, and our own optimiser moves the atoms and the cell, with the stress corrected for the finite cutoff. In our tests, runs on one structure settled in states up to 0.17 eV per atom apart, and volumes were up to 8% too small."}, "caution": "Some of these results are doubtful; see the notes after them.", "structure": {"cell": {"a": 7.307, "b": 16.98, "c": 15.668, "beta": 122.59}, "sites": [["Cs", "4e", 0.1624, 0.0616, 0.3939], ["Cs", "4e", 0.2367, 0.6505, 0.4537], ["Zn", "4e", 0.2049, 0.145, 0.7379], ["Ge", "4e", 0.3064, 0.6471, 0.7715], ["Ge", "4e", 0.4711, 0.0219, 0.2047], ["Ge", "4e", 0.4823, 0.6861, 0.21], ["S", "4e", 0.1756, 0.6458, 0.8682], ["S", "4e", 0.1711, 0.5442, 0.6617], ["S", "4e", 0.1765, 0.7487, 0.1646], ["S", "4e", 0.319, 0.0301, 0.8376], ["S", "4e", 0.3167, 0.2402, 0.3358], ["S", "4e", 0.3527, 0.1403, 0.1305], ["S", "4e", 0.3674, 0.5668, 0.1354], ["S", "4e", 0.3403, 0.147, 0.633]], "relaxed_in": "MS2", "starting_structure": "a calculated one from the Open Quantum Materials Database", "before_relaxation": {"space_group": "P2_1/c", "cell": {"a": 7.311, "b": 17.079, "c": 14.728, "beta": 116.02}, "sites": [["Cs", "4e", 0.1329, 0.0613, 0.3893], ["Cs", "4e", 0.2206, 0.6509, 0.4546], ["Zn", "4e", 0.2406, 0.1464, 0.743], ["Ge", "4e", 0.2767, 0.6491, 0.7772], ["Ge", "4e", 0.4628, 0.0204, 0.2021], ["Ge", "4e", 0.4766, 0.6847, 0.2061], ["S", "4e", 0.1095, 0.6475, 0.8701], ["S", "4e", 0.1696, 0.5441, 0.6673], ["S", "4e", 0.1764, 0.7418, 0.175], ["S", "4e", 0.3317, 0.0344, 0.8494], ["S", "4e", 0.3411, 0.2457, 0.3546], ["S", "4e", 0.3617, 0.1408, 0.1315], ["S", "4e", 0.3883, 0.5632, 0.1346], ["S", "4e", 0.3928, 0.149, 0.6312]]}}, "values": {"volume_Å3_per_atom": 29.25, "density_g_per_cm3": 3.27, "formation_energy_eV_per_atom": -0.824, "band_gap_eV": 2.72, "least_direct_gap_eV": 2.72, "magnetic_order": "none"}, "notes_on_the_results": {"notes": ["Relaxed Cs₂ZnGe₃S₈: space group P2_1/c, 56 atoms in the primitive cell, 29.25 Å³ per atom, 3.27 g/cm³", "Neighbours: Cs1 has 9 S at 3.52 to 4.09 Å [1 more S at 4.46 Å]. Cs2 has 9 S at 3.65 to 4.16 Å [1 more S at 4.42 Å]. Zn has 4 S (1 at 2.33, 1 at 2.34 and 2 at 2.35 Å) [ZnS₄ tetrahedron]. Ge1, Ge2 and Ge3 have 4 S at 2.16 to 2.27 Å [GeS₄ tetrahedron, angles 95 to 118°]. S1 and S5 have 1 Ge at 2.16 to 2.18 Å, 1 Zn at 2.34 to 2.35 Å (Ge–S–Zn 101 to 108°) and 2 Cs at 3.52 to 3.66 Å. S2 and S7 have 2 Ge at 2.22 to 2.27 Å (84 to 102° apart) and 3 Cs at 3.65 to 4.16 Å. S3 and S6 have 2 Ge at 2.22 to 2.26 Å (85 to 101° apart) and 2 Cs at 3.77 to 3.95 Å. S4 has 1 Ge at 2.16 Å, 1 Zn at 2.35 Å (Ge–S–Zn 101°) and 3 Cs (1 at 3.74, 1 at 3.77 and 1 at 3.78 Å). S8 has 1 Ge at 2.18 Å, 1 Zn at 2.33 Å (Ge–S–Zn 108°) and 1 Cs at 3.55 Å. The shortest Ge–Ge distance is 3.03 Å and Zn–Ge 3.48 Å.", "DFT ends in this structure from a learned potential's guess. From the starting structure it ends in a similar one, which isn't clearly lower.", "Formation energy: −0.824 eV per atom, from bcc Cs (space group Im-3m), hcp Zn (space group P6_3/mmc), Ge (space group Fd-3m) and orthorhombic S₈ (space group Fddd).", "Magnetism: no moments survive from a start with parallel spins.", "Band gap (MS2): 2.72 eV, direct, at Γ."]}, "run_times": {"this_calculation": ["The learned potential PET-MAD, first guess at the structure, which DFT may not use (56 atoms): 15 s on 4 vCPUs (Intel Xeon).", "VASP, MS2 single point, 4 runs (56 atoms): from 19 min (4 k-points, spin-polarised, light settings) to 52 min (16 k-points) on 16 vCPUs, summing to 2.3 h.", "The learned potential PET-OMat, finite-difference Hessian to precondition DFT's relaxation, 3 runs (56 atoms): 19 to 21 s each on 4 vCPUs, summing to 59 s.", "VASP, MS2 relaxation, 3 runs (56 atoms): from 41 min (4 k-points, 3 steps) to 99 min (3 k-points, 9 steps) on 32 vCPUs (AMD EPYC), summing to 3.4 h.", "VASP, MS2 single point with band energies (56 atoms, 8 k-points, bands at 48 k-points): 77 min on 32 vCPUs (Intel Xeon).", "Together these used 188 vCPU-hours."]}}